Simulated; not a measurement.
{"formula": "Li2AuTl", "space_group": "F-43m", "property": "phonon-limited electrical resistivity", "method": {"name": "An attempt at harmonic phonons and their coupling to the electrons by linear response in PBEsol, with spin–orbit coupling", "program": "dft", "known_error": "In our tests on 16 heavy metals it gave 0.6 to 1.3 times the measured resistivities, and typically 0.85 times."}, "notes": ["The second relaxation has no spin–orbit coupling.", "It's in PBEsol since we don't run r²SCAN's linear response with spin–orbit coupling.", "The remaining notes are on the crystal's structure and ground state.", "A real form can lie above another if it is made at high pressure or temperature. DFT can also misrank two forms, as r²SCAN puts rutile above anatase, and hcp Co above bcc."], "caution": "The crystal's structure or ground state is in some doubt; see the notes after the results.", "values": {"resistivity_300K_microohm_cm": null}, "structure": {"cell": {"a": 6.584}, "sites": [["Li", "4a", 0, 0, 0], ["Li", "4c", 0.25, 0.25, 0.25], ["Au", "4b", 0.5, 0.5, 0.5], ["Tl", "4d", 0.75, 0.75, 0.75]], "relaxed_in": "r²SCAN", "starting_structure": "a measured one from the Crystallography Open Database"}, "ground_state": {"method": "r²SCAN", "program": "dft", "energy_above_hull_meV_per_atom": 6, "magnetic_order": "none"}, "notes_on_the_results": {"notes": ["No value is given. In PBEsol it has an imaginary harmonic phonon, of 2.2i meV at q = (1, 0, 0) in the reciprocal axes of the cell that is given. The crystal may distort, or be held by its atoms' own motion, or the functional may be wrong. A mode this small can also come from too few k-points. Over the two modes of that frequency, Li has 56% of the atoms' mean square displacement, Au 23% and Tl 21%. Of the mean square motion between Li and its nearest neighbours (Li, Tl and Au), 3% is along the bonds and the rest across them. There were 2 runs, in which the phonons' mesh, the k-points and the Fermi surface's mesh stood for supercells of the following widths. At 14, 42 and 120 Å, a calculated phonon was imaginary, at 0.5i meV. At 18, 55 and 139 Å, a calculated phonon was imaginary, at 2.2i meV. For the linear response, the crystal was first relaxed again in PBEsol, where its volume is 2.0% smaller.", "The remaining notes are on the crystal's structure and ground state.", "Another structure of this formula, one from the Materials Project in space group Fm-3m, lies 6 meV per atom below the crystal."]}, "run_times": {"this_property": ["PBEsol single point (4 atoms, 5×5×5 k-mesh): 3 s on 4 vCPUs (AMD EPYC).", "PBEsol relaxation, 2 runs (4 atoms, 5 steps): 4 s (8×8×8 k-mesh) and 8 s (15×15×15 k-mesh) on 4 vCPUs (AMD EPYC).", "PBEsol+SOC DFPT electron–phonon coupling with its ground state, Boltzmann resistivity and Eliashberg equations, completed despite an imaginary phonon, 2 runs (4 atoms): 6.3 min (12×12×12 k-mesh, 4×4×4 q-mesh, 30×30×30 fine k- and q-mesh) and 8.4 min (9×9×9 k-mesh, 3×3×3 q-mesh, 26×26×26 fine k- and q-mesh) on 60 vCPUs (AMD EPYC).", "Together these used 15 vCPU-hours."]}}